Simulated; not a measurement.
{"formula": "C12H6N2O4Pb", "space_group": "Pmn2_1", "property": "spin–orbit splittings at the band edges", "method": {"name": "r²SCAN with spin–orbit coupling", "program": "dft", "known_error": "In our tests on 11 semiconductors with no atom heavier than tellurium, r²SCAN's split-off energies were typically 5% under the measured ones (in Carrier and Wei, arXiv:cond-mat/0403409), while its gaps are usually too narrow, and its spin splittings have had only one test against measurement (Sakano et al., arXiv:1205.3005)."}, "notes": ["The bands, and so the gap, were made self-consistent with spin–orbit coupling, with no atom moved.", "The remaining notes are on the crystal's structure and ground state.", "The gap in r²SCAN+rVV10 is typically 20 to 30% too narrow, by our tests."], "caution": "The crystal's structure or ground state is in some doubt; see the notes after the results.", "values": {"r²SCAN_gap_without_the_coupling_eV": 2.27, "r²SCAN_gap_with_the_coupling_eV": 2.24, "valence_top_at": "Γ", "conduction_bottom_at": "Γ", "valence_spin_splitting_meV": 0, "valence_spin_splitting_coefficient_α_eV_Å": "under 0.05", "conduction_spin_splitting_meV": 0, "conduction_spin_splitting_coefficient_α_eV_Å": "under 0.05"}, "structure": {"cell": {"a": 14.695, "b": 3.862, "c": 9.051}, "sites": [["Pb", "2a", 0, 0.3403, -0.0239], ["C", "4b", 0.0501, 0.1659, 0.3469], ["C", "4b", 0.0999, 1.03, 0.4644], ["C", "4b", 0.164, 0.6849, 0.8513], ["C", "4b", 0.181, 0.3622, 0.2344], ["C", "4b", 0.1933, 0.0681, 0.4646], ["C", "4b", 0.2358, 0.2419, 0.3492], ["O", "4b", 0.1196, 0.805, 0.9626], ["O", "4b", 0.1298, 0.501, 0.7532], ["N", "4b", 0.0912, 0.3227, 0.2318], ["H", "4b", 0.0676, 0.9009, 0.5565], ["H", "4b", 0.2108, 0.5017, 0.1426], ["H", "4b", 0.2332, -0.0284, 0.5559]], "relaxed_in": "r²SCAN+rVV10", "starting_structure": "a measured one from the Crystallography Open Database"}, "ground_state": {"method": "r²SCAN+rVV10", "program": "dft", "energy_above_hull_meV_per_atom": 209, "magnetic_order": "none"}, "notes_on_the_results": {"notes": ["Without the coupling, neither edge is a threefold level that lies clear of the other bands, so no split-off energy is given.", "Spins at the valence edge: the band's two branches lie within 1 meV of each other. Near Γ they have no splitting that is linear in k, or one with a coefficient under 0.05 eV Å. The fit gives about 0.027, which is too small to be resolved here.", "Spins at the conduction edge: the band's two branches lie within 1 meV of each other. Near Γ they have no splitting that is linear in k, or one with a coefficient under 0.05 eV Å. The fit gives about 0.010, which is too small to be resolved here.", "The remaining notes are on the crystal's structure and ground state.", "The crystal's relaxation moved far from the starting structure.", "Its volume ends 12% smaller and its cell's c ends 11% shorter than in the measured structure from which it began, which is beyond the usual error."]}, "run_times": {"this_property": ["r²SCAN single point (50 atoms, 20 k-points): 28 s on 4 vCPUs (AMD EPYC).", "r²SCAN single point (50 atoms, 84 k-points): 25 s on 16 vCPUs (AMD EPYC).", "r²SCAN single point with band energies, 2 runs (50 atoms, 20 k-points): 9 s (bands at 4 k-points) and 26 s (bands at 42 k-points) on 16 vCPUs (AMD EPYC).", "r²SCAN+SOC single point with band energies (50 atoms, 20 k-points, with a search for the band edges over many further k-points): 2.2 min on 16 vCPUs (AMD EPYC).", "Together these used 53 vCPU-minutes."]}}